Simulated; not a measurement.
{"formula": "MgFeIrO6", "space_group": "P-31c", "property": "magnetic ground state among collinear orders", "method": {"name": "r²SCAN+U (U = 2.5 eV on Fe)", "program": "The DFT code, and the DFT code for spin–orbit coupling, in r²SCAN's locally collinear form", "known_error": "On oxides and halides with a U in our tests, it told rightly whether a magnet has a net moment or is an antiferromagnet in 158 of 184, missed measured ordered moments by 0.3 μB on average, and gave an order to 10 of 11 that really have none. Its competing phases and elements may have used one too. Put on one zero, their energies agreed within 0.13 meV per atom in nine of ten, but about one magnetic run in fifty ended in another state."}, "notes": ["The moments are spins alone, and a site's is that within a sphere whose radius is about 0.4 of its atom's shortest bond. That holds only a third to three quarters of a 4d or 5d ion's spin.", "The values with spin–orbit coupling rest on a further run, with no atom moved and the spins started along c. All the others leave it out.", "Moments that are too large can reverse the polarisation's sign, as they do in iron.", "The magnetic orders were compared without spin–orbit coupling, which is strong on Ir, and can change which is lowest."], "caution": "Some of these results are doubtful; see the notes after them.", "values": {"magnetic_order": "ferrimagnetic", "kind_of_order_is_decided_in_this_method": true, "net_moment_μB_per_formula_unit": 3.02, "magnetisation_T": 0.38, "site_moments_μB": {"Fe": 3.95, "Ir": -0.69}, "spin_polarisation_at_fermi_level_percent": -85, "with_spin_orbit": {"sizes_of_spin_moments_μB": {"Fe": 3.95, "Ir": 0.61}, "net_spin_moment_μB_per_formula_unit": 3.24}, "without_it_on_the_same_k_points": {"sizes_of_spin_moments_μB": {"Fe": 3.95, "Ir": 0.69}, "net_spin_moment_μB_per_formula_unit": 3.03}, "list_of_orders": [{"order": "parallel spins on Fe with Ir opposed", "energy_meV_per_magnetic_atom": 0}, {"order": "spins opposed in none of the Fe–Fe pairs at 4.30 Å and 2/3 at 5.00 Å", "energy_meV_per_magnetic_atom": 37}, {"order": "spins opposed in none of the Fe–Fe pairs at 4.30 Å and 1/3 at 5.00 Å (0.4 to 0.7 μB on Ir)", "energy_meV_per_magnetic_atom": 41}, {"order": "spins opposed in all of the Fe–Fe pairs at 4.30 Å and 2/3 at 5.00 Å (0.5 μB on Ir)", "energy_meV_per_magnetic_atom": 56}]}, "structure": {"cell": {"a": 4.996, "c": 8.608}, "sites": [["Mg", "2c", "1/3", "2/3", 0.25], ["Fe", "2b", 0, 0, 0], ["Ir", "2d", "2/3", "1/3", 0.25], ["O", "12i", 0.0205, 0.3509, 0.6265]], "relaxed_in": "r²SCAN+U (U = 2.5 eV on Fe)", "starting_structure": "a calculated one from the Alexandria database"}, "ground_state": {"method": "r²SCAN+U", "program": "The DFT code, and the DFT code for spin–orbit coupling, in r²SCAN's locally collinear form", "energy_above_hull_meV_per_atom": 122}, "notes_on_the_results": {"notes": ["By their coarse meshes of k-points, the list's energies can be several meV off.", "The polarisation is averaged over about 0.1 eV, and is negative since it favours the minority spin.", "Spins are opposed in all of the Fe–Ir pairs at 3.60 Å and in none of the Fe–Fe pairs at 4.30 Å.", "This is the lowest state found from 15 collinear starts. The list's distances and energies, per Fe or Ir atom, are from rougher runs with fewer k-points, on the structure relaxed from parallel spins. With the two compared states relaxed and with the full k-points, the best other state whose large spins aren't parallel lies 33 meV per Fe or Ir atom higher. The list leaves out further states, from +63 up.", "The electrons with a U may settle in several states, and this is the lowest that a search found in this cell.", "It isn't a half-metal: the majority spin has a gap of 0.38 eV, but the Fermi level lies 0.09 eV above it.", "The crystal comes out as a metal with its U, which suits insulators: a U favours moments, and an order of charges or orbitals that would open a gap can be missed.", "That build's U acts on slightly different orbitals, and its runs started from the ground state's moments, but not from its filling of the orbitals. Of the runs with and without the coupling, the DFT code warned, as it usually does for a metal with a U, that a state with another order of spins, orbitals or charges may be lower and have a gap.", "With spin–orbit coupling, Ir's spin density can point many ways within each atom, and r²SCAN has no unique form for that. The run with it takes the locally collinear form, which follows the spin's direction at each point. The gap and Ir's spin can depend strongly on that choice, and on the code. The projected form, which is the DFT code's default and takes only the spin along one axis, tends to give narrower gaps, and the multicollinear form wider ones. None is known to be the most accurate.", "The integral of the spin density's size, whatever its direction, is 5.51 μB per formula unit with the coupling and 5.67 without it."]}}